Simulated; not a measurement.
{"formula": "RbMgPO4·6H2O", "space_group": "Pmn2_1", "property": "band gap under pressure", "method": {"name": "r²SCAN+rVV10, from cells of slightly less and more volume with the shape and atoms relaxed, at 0 K", "program": "dft", "known_error": "In our tests of r²SCAN on nine mostly stiff crystals without moments, the gap's dE/d ln V was on average 1.0 eV from the measured one and its dE/dP 7 meV per GPa, though a soft crystal's error per GPa can be many times that."}, "notes": ["Its molecules, chains or layers are only weakly bound to one another, so the modulus, and any slope per GPa, is rough.", "The remaining notes are on the crystal's structure and ground state.", "The gap in r²SCAN+rVV10 is typically 20 to 30% too narrow, by our tests."], "caution": "Some of these results are doubtful; see the notes after them.", "structure": {"cell": {"a": 6.735, "b": 6.105, "c": 11.235}, "sites": [["Rb", "2a", 0, 0.1615, 0.0104], ["Mg", "2a", 0, 0.1063, 0.3579], ["H", "2a", 0, 0.6543, 0.3903], ["H", "2a", 0, 0.7641, 0.5201], ["H", "4b", 0.1188, 0.4864, 0.2376], ["H", "4b", 0.2032, 0.2897, 0.5456], ["H", "4b", 0.1762, 0.6922, 0.925], ["H", "4b", 0.1737, 0.9015, 0.7117], ["H", "4b", 0.2523, 0.8524, 0.2247], ["P", "2a", 0, 0.5194, 0.7218], ["O", "2a", 0, 0.421, 0.2774], ["O", "2a", 0, 0.5451, 0.8576], ["O", "2a", 0, 0.7483, 0.6616], ["O", "2a", 0, 0.7939, 0.4325], ["O", "4b", 0.1882, 0.3965, 0.6805], ["O", "4b", 0.2144, 0.0062, 0.2409], ["O", "4b", 0.2258, 0.2153, 0.4682]], "relaxed_in": "r²SCAN+rVV10", "starting_structure": "a measured one from the Crystallography Open Database"}, "values": {"gap_slope_with_pressure_meV_per_GPa": 150, "gap_slope_with_log_volume_eV": -6.69, "least_direct_gap_slope_with_log_volume_eV": -7.58, "hydrostatic_bulk_modulus_GPa": 44.7}, "ground_state": {"method": "r²SCAN+rVV10", "program": "dft", "energy_above_hull_meV_per_atom": 0, "band_gap_eV": 5.42, "magnetic_order": "none"}, "notes_on_the_results": {"notes": ["With 2% less and more volume (steps of 0.02 in ln V), and the shape and atoms relaxed, the pressure changes by +0.91 and −0.88 GPa, which is a bulk modulus of 44.7 GPa. Each 1% of volume changes a by 0.60%, b by 0.21% and c by 0.18%.", "The r²SCAN+rVV10 gap changes by +134 meV when squeezed and by −134 meV when stretched, so dE/d ln V is −6.69 eV and dE/dP is 149.6 meV per GPa.", "The least direct gap changes by +151 meV when squeezed and by −152 meV when stretched, so its dE/d ln V is −7.58 eV and its dE/dP is 169.4 meV per GPa.", "Its elastic constants didn't settle whether the structure is mechanically stable, and these results are for it with its symmetry kept."]}, "run_times": {"this_property": ["r²SCAN+rVV10 relaxation in a fixed cell, 8 runs (50 atoms, 90 k-points): from 25 s (1 step) to 59 s (5 steps) on 16 vCPUs (AMD EPYC), summing to 5.6 min.", "r²SCAN+rVV10 single point with band energies, 3 runs (50 atoms, 24 k-points, bands at 30 k-points): 15 to 18 s each on 16 vCPUs (AMD EPYC), summing to 50 s.", "Together these used 1.7 vCPU-hours."]}}